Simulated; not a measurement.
{"series": "Knocking Cl, kicked with any ligands of its own, off hydroxylated monoclinic HfO₂(-111), with 2.3 terminal OH and 2.3 bridging OH per nm², along the normal, after a modification (OH replaced by Cl)", "what_changes": "the coverage, and with it the site", "about": "These values are gathered from the members' own records, and the series may have further members that aren't given here. A pair of members is compared in the methods that have both. The methods disagree on it if two put it in opposite orders, each by more than any stated margin, and it's otherwise too close to tell if one is within that margin. Signs are counted likewise. A percentage is null where the mean size is within the margin. Agreement between methods doesn't show that they're right.", "quantities": [{"quantity": "the least kick that takes it off, in eV", "methods_and_checks": ["Molecular dynamics in r²SCAN in VASP, on few k-points, with each threshold found to within 3%. Where surfaces are compared, each has one site, chosen for its few bonds to the host, and beside a foreign atom if any is. It needn't be the easiest site. A group's atoms all get the same velocity, and the threshold for a recoil of just one of them could be quite different. A sample was searched again in other functionals. Three thresholds in r²SCAN were checked against electron-beam damage. A threshold's largest part is the energy to free an atom, which was checked by 24 elements' cohesive energies, without zero-point or spin–orbit terms. In r²SCAN those are a mean of 0.36 eV (6%) off, and the differences between elements 0.51 eV (25%), of which 94% have the right sign. The three thresholds meet the marks that were set beforehand, and those differences miss theirs, of 20%. Neither check has a surface of this sort, so it's unchecked."], "members": [{"member": "1 in the cell, or 0.8 per nm²: Cl from atom 123, with 3 bonds to Hf", "note": "Its own record lists doubts.", "r²SCAN": 6.1}, {"member": "4 in the cell, or 3.1 per nm²: Cl from atom 118, with 2 bonds to Hf", "note": "Its own record lists doubts.", "r²SCAN": 6.55}]}, {"quantity": "the frozen removal energy, in eV", "methods_and_checks": ["In VASP, on few k-points. The energy to take the kicked atoms far away with every atom frozen, theirs and the slab's, as single points on the r²SCAN structure. The slab and the free atoms are each neutral, and each the lowest that a few starting spins led to. The other methods start from r²SCAN's electronic states, and only rVV10 has long-range dispersion. Nothing relaxes, so it's more than a desorption energy. It can't be measured."], "members": [{"member": "1 in the cell, or 0.8 per nm²: Cl from atom 123, with 3 bonds to Hf", "note": "Its own record lists doubts.", "r²SCAN": 5.51, "r²SCAN+rVV10": 5.63, "PBEsol": 5.58, "RPBE": 5.03, "HSE06": 5.41}, {"member": "4 in the cell, or 3.1 per nm²: Cl from atom 118, with 2 bonds to Hf", "note": "Its own record lists doubts.", "r²SCAN": 5.69, "r²SCAN+rVV10": 5.84, "PBEsol": 5.82, "RPBE": 5.12, "HSE06": 5.57}], "agreement": {"margin": 0.1, "all methods": {"on_each_member's_sign": {"agree": 2, "disagree": 0}, "on_each_pair's_order": {"agree": 0, "disagree": 0, "too_close_to_tell": 1}}, "r²SCAN+rVV10 against r²SCAN": {"on_each_member's_sign": {"agree": 2, "disagree": 0}, "on_each_pair's_order": {"agree": 1, "disagree": 0}, "mean_difference": 0.135, "mean_absolute_difference_as_percent_of_the_mean_size": 2.4, "mean_absolute_difference_in_changes_between_members_as_percent_of_their_mean_size": 16.7}, "PBEsol against r²SCAN": {"on_each_member's_sign": {"agree": 2, "disagree": 0}, "on_each_pair's_order": {"agree": 1, "disagree": 0}, "mean_difference": 0.1, "mean_absolute_difference_as_percent_of_the_mean_size": 1.8, "mean_absolute_difference_in_changes_between_members_as_percent_of_their_mean_size": 33.3}, "RPBE against r²SCAN": {"on_each_member's_sign": {"agree": 2, "disagree": 0}, "on_each_pair's_order": {"agree": 0, "disagree": 0, "too_close_to_tell": 1}, "mean_difference": -0.525, "mean_absolute_difference_as_percent_of_the_mean_size": 9.4, "mean_absolute_difference_in_changes_between_members_as_percent_of_their_mean_size": 50.0}, "HSE06 against r²SCAN": {"on_each_member's_sign": {"agree": 2, "disagree": 0}, "on_each_pair's_order": {"agree": 1, "disagree": 0}, "mean_difference": -0.11, "mean_absolute_difference_as_percent_of_the_mean_size": 2.0, "mean_absolute_difference_in_changes_between_members_as_percent_of_their_mean_size": 11.1}}}]}